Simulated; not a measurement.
{"material": "amorphous Zn₃₈In₃₃Sn₂₉ oxide", "family": "amorphous oxide semiconductors", "design": {"base": "Zn", "second": "In", "second_percent": 33, "third": "Sn", "third_percent": 29, "fourth": null, "fourth_percent": 0}, "nominal_atomic_percent": {"In": 13.44, "O": 59.27, "Sn": 11.81, "Zn": 15.48}, "method": "One cell of this glass, which learned potentials quenched from the melt and DFT then relaxed. One cell's values scatter about the glass's. Springs kept the hot anions from pairing. So fast a quench leaves more disorder than a real glass has, and the composition may really crystallise or unmix. VASP then calculated the cells in r²SCAN+rVV10 at one k-point, without spin. A cell counts as relaxed if no force is over 0.15 eV/Å. A learned potential proposes how the ions follow a strain or a field, and directions in which it slides are pinned. That can leave one cell's modulus a fifth too high. The moduli are Voigt's averages, an upper bound. Neighbours are counted within 1.32 times the cation's usual distance to its three nearest anions, and their means are over the cations. The mean bond length averages each kind of bond's median. The formation energy is from the elements' crystals and molecules, whose runs had their own cutoff and k-meshes, with no correction. The electrons' responses are plain r²SCAN's. ε∞ is from our DFT code, by perturbation theory on a 3×3×3 mesh, with the cells as VASP had relaxed them. The ions' part of κ is VASP's, with Born charges from a finite field at one k-point. The spectrum is VASP's, of independent electrons on a 3×3×3 mesh, with the empty bands raised by HSE06's shift. Tauc's line is fitted where α is 30,000 to 200,000 per cm, and no gap is given where it ends well below the cells' lowest transitions. The index is at 633 nm, from our DFT code's ε∞, with that spectrum's dispersion.", "check_against_measurements": {"summary": "Against measurements on dense films and bulk glasses of oxides and oxynitrides, this method's mean error, and its root-mean-square error in a change, were: density 1% low and 5% (45 cases); Young's modulus 18% low and 21% (29 cases); index 1% high and 3% (34 cases); dielectric constant κ 3% low and 37% (76 cases); Tauc gap 13% low and 23% (31 cases, and 1 with no value). Over amorphous materials of all sorts, they were 1% high and 2% for 50 bond lengths, and 1% high and 13% for 53 coordination numbers. No formation energy or thermal conductivity was compared. Those cases had ε∞ from VASP's finite field at one k-point, so the index and κ with our DFT code's ε∞ haven't been compared with measurements.", "properties": {"density": {"bar": "met", "least_change_taken_as_resolved": "12%"}, "Young's modulus": {"bar": "missed, with an error in a change of 21% (23% among films), against a bar of 11% and 64% for predicting no change", "least_change_taken_as_resolved": "26%"}, "refractive index": {"bar": "missed, with an error in a change of 4.1% among films, against a bar of 3.5% and 19% for predicting no change", "least_change_taken_as_resolved": "7%"}, "dielectric constant κ": {"bar": "missed, with an error in a change of 37% (45% among films), against a bar of 15% and 90% for predicting no change", "least_change_taken_as_resolved": "57%"}, "mean bond length": {"bar": "missed, with an error in a change of 2.7% among films, against a bar of 2% and 22% for predicting no change", "least_change_taken_as_resolved": "4%"}, "mean coordination number": {"bar": "missed, with an error in a change of 13% (15% among films), against a bar of 10% and 69% for predicting no change", "least_change_taken_as_resolved": "17%"}}}, "atoms_in_the_cell": {"In": 14, "O": 61, "Sn": 12, "Zn": 16}, "density_g_per_cm3": 6.492, "youngs_modulus_gpa": 113.456, "mean_coordination": 5.31, "mean_bond_length_angstrom": 2.093, "formation_energy_ev_per_atom": -1.697, "static_dielectric_constant": 16.031, "refractive_index": 2.176, "bulk_modulus_gpa": 114.251, "shear_modulus_gpa": 42.509, "electronic_dielectric_constant": 4.448, "hse06_gap_between_levels_at_gamma_ev": 2.111, "failures": [], "structure_from_the_learned_potential": {"cubic_cell_side_angstrom": 10.921, "positions_angstrom": {"In": [[5.931, 10.172, 7.039], [0.193, 10.866, 10.593], [10.123, 4.491, 10.281], [5.402, 8.643, 1.114], [7.435, 2.486, 7.094], [2.81, 0.386, 7.607], [8.441, 0.925, 4.569], [8.683, 8.628, 5.024], [0.066, 7.571, 10.189], [8.541, 2.109, 1.611], [2.781, 2.661, 10.559], [7.686, 0.106, 10.058], [8.637, 5.99, 2.0], [0.871, 10.446, 4.72]], "O": [[4.915, 5.853, 7.288], [6.088, 8.142, 7.46], [5.583, 7.655, 10.167], [1.467, 1.926, 7.205], [3.253, 9.002, 0.589], [1.622, 1.57, 4.395], [9.278, 7.851, 3.108], [3.772, 3.091, 5.95], [7.231, 7.151, 5.145], [10.719, 3.665, 6.225], [7.783, 6.125, 8.547], [4.103, 9.696, 8.621], [0.719, 3.445, 9.299], [2.174, 4.954, 6.858], [1.259, 10.179, 6.693], [9.669, 3.877, 1.232], [4.539, 0.939, 3.295], [9.001, 3.525, 8.677], [2.389, 9.935, 3.399], [4.611, 3.949, 3.211], [4.19, 5.926, 1.396], [9.847, 10.276, 3.985], [8.377, 9.132, 9.446], [7.559, 10.917, 2.712], [0.985, 5.726, 10.713], [1.534, 4.485, 4.09], [5.738, 10.585, 0.232], [9.811, 8.657, 6.712], [9.972, 5.31, 3.5], [6.65, 2.029, 5.164], [0.447, 9.179, 9.019], [0.329, 6.593, 8.196], [7.535, 4.472, 5.856], [1.873, 6.841, 2.412], [9.315, 6.497, 10.851], [4.873, 3.14, 0.343], [7.092, 5.345, 0.214], [10.806, 8.956, 0.923], [9.932, 0.734, 9.003], [3.342, 4.172, 9.283], [3.561, 1.067, 0.924], [1.97, 0.533, 9.756], [5.139, 8.665, 3.149], [6.791, 5.563, 2.916], [4.137, 1.405, 9.137], [7.173, 10.128, 5.282], [2.939, 7.826, 6.951], [9.225, 0.206, 0.721], [7.559, 8.274, 1.105], [9.456, 2.502, 3.561], [2.877, 6.928, 9.498], [3.906, 6.487, 4.26], [0.977, 0.441, 1.635], [6.766, 2.912, 2.335], [6.855, 0.671, 8.202], [2.054, 3.23, 1.779], [9.159, 1.44, 6.515], [1.035, 7.989, 4.967], [7.414, 2.061, 10.7], [4.284, 0.082, 6.148], [6.128, 3.55, 8.274]], "Sn": [[9.033, 9.559, 2.018], [5.704, 4.532, 1.471], [3.011, 5.099, 2.892], [3.806, 10.658, 10.355], [0.918, 8.201, 7.05], [1.783, 5.287, 8.804], [2.539, 1.257, 2.631], [10.498, 2.351, 7.829], [1.754, 3.275, 5.712], [7.58, 7.393, 10.109], [4.368, 7.679, 8.444], [6.843, 6.202, 6.815]], "Zn": [[9.351, 4.13, 4.959], [2.946, 8.148, 3.864], [9.678, 9.951, 8.09], [5.87, 10.374, 3.717], [5.807, 6.97, 3.823], [5.473, 1.544, 1.59], [3.346, 6.17, 6.019], [7.385, 4.342, 9.506], [5.735, 2.252, 9.698], [6.439, 3.751, 4.17], [1.634, 9.423, 1.7], [4.684, 1.666, 5.1], [2.73, 6.871, 0.504], [0.285, 6.759, 3.701], [4.305, 3.894, 7.624], [0.13, 3.665, 2.717]]}}, "structure_relaxed_by_dft": {"cubic_cell_side_angstrom": 10.894, "positions_angstrom": {"In": [[5.933, 10.143, 7.033], [0.188, 10.84, 10.574], [10.092, 4.49, 10.242], [5.382, 8.635, 1.116], [7.432, 2.49, 7.073], [2.808, 0.383, 7.572], [8.413, 0.915, 4.547], [8.663, 8.594, 5.005], [0.058, 7.556, 10.158], [8.523, 2.119, 1.597], [2.758, 2.662, 10.533], [7.685, 0.131, 10.023], [8.62, 5.957, 1.996], [0.857, 10.429, 4.703]], "O": [[4.9, 5.842, 7.274], [6.098, 8.118, 7.459], [5.555, 7.636, 10.145], [1.462, 1.916, 7.185], [3.245, 8.988, 0.596], [1.606, 1.585, 4.384], [9.258, 7.813, 3.087], [3.762, 3.071, 5.944], [7.216, 7.125, 5.135], [10.684, 3.649, 6.206], [7.779, 6.096, 8.536], [4.102, 9.672, 8.596], [0.721, 3.423, 9.288], [2.17, 4.93, 6.855], [1.248, 10.16, 6.673], [9.647, 3.878, 1.222], [4.526, 0.935, 3.282], [8.985, 3.524, 8.628], [2.392, 9.934, 3.391], [4.594, 3.926, 3.212], [4.185, 5.903, 1.385], [9.818, 10.24, 3.956], [8.352, 9.114, 9.42], [7.516, 10.87, 2.707], [0.978, 5.714, 10.699], [1.532, 4.497, 4.093], [5.728, 10.59, 0.235], [9.786, 8.619, 6.691], [9.954, 5.292, 3.491], [6.638, 2.017, 5.157], [0.456, 9.155, 8.987], [0.317, 6.565, 8.165], [7.521, 4.456, 5.843], [1.876, 6.847, 2.399], [9.288, 6.486, 10.828], [4.863, 3.115, 0.332], [7.071, 5.336, 0.223], [10.768, 8.938, 0.917], [9.895, 0.732, 8.993], [3.344, 4.182, 9.28], [3.532, 1.062, 0.915], [1.954, 0.525, 9.723], [5.104, 8.639, 3.15], [6.779, 5.537, 2.913], [4.109, 1.409, 9.093], [7.162, 10.094, 5.28], [2.938, 7.813, 6.921], [9.192, 0.215, 0.726], [7.527, 8.261, 1.103], [9.44, 2.49, 3.545], [2.854, 6.929, 9.471], [3.899, 6.461, 4.246], [0.953, 0.453, 1.642], [6.748, 2.885, 2.329], [6.831, 0.694, 8.187], [2.048, 3.239, 1.784], [9.146, 1.396, 6.499], [1.042, 7.978, 4.946], [7.434, 2.111, 10.637], [4.286, 0.056, 6.112], [6.117, 3.547, 8.247]], "Sn": [[8.994, 9.53, 2.009], [5.688, 4.499, 1.469], [3.003, 5.087, 2.88], [3.785, 10.635, 10.323], [0.919, 8.18, 7.03], [1.777, 5.276, 8.792], [2.531, 1.247, 2.628], [10.473, 2.333, 7.805], [1.745, 3.269, 5.698], [7.552, 7.373, 10.082], [4.359, 7.657, 8.417], [6.835, 6.181, 6.81]], "Zn": [[9.325, 4.136, 4.943], [2.965, 8.145, 3.858], [9.652, 9.927, 8.056], [5.828, 10.346, 3.744], [5.792, 6.944, 3.819], [5.469, 1.503, 1.571], [3.333, 6.142, 5.997], [7.364, 4.296, 9.518], [5.72, 2.23, 9.656], [6.424, 3.744, 4.162], [1.618, 9.385, 1.707], [4.678, 1.662, 5.083], [2.732, 6.866, 0.503], [0.282, 6.756, 3.679], [4.295, 3.876, 7.617], [0.137, 3.648, 2.715]]}}, "run_times": ["r²SCAN response to a field in our DFT code, 4 runs (103 atoms): 31 to 38 s each on one H100."]}